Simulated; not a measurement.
{"formula": "Ba2Zn4Ga", "space_group": "P2_1/m", "property": "electric field gradients and quadrupole couplings", "method": {"name": "r²SCAN", "program": "dft", "known_error": "In our tests on 74 crystals, 83 quadrupole couplings of various elements lay typically 10% from the measured ones, and within 25% four times in five, though small ones can be far off."}, "notes": ["The gradients are for atoms at rest. Vzz is the tensor's principal value of largest size. A coupling is the size of eQVzz/h, for the isotope's tabulated quadrupole moment Q (Stone, IAEA, INDC(NDS)-0833, 2021). A site's number counts its element's sites in the structure's order."], "caution": "The crystal's structure or ground state is in some doubt; see the notes after the results.", "values": {"sites": {"Ba1": {"Vzz_1e21_V_per_m2": -8.98, "asymmetry": 0.21, "isotope": "137Ba", "quadrupole_coupling_size_MHz": 51.3, "highest_NQR_line_MHz": 25.8}, "Ba2": {"Vzz_1e21_V_per_m2": -5.75, "asymmetry": 0.56, "isotope": "137Ba", "quadrupole_coupling_size_MHz": 32.8, "highest_NQR_line_MHz": 17.2}, "Zn1": {"Vzz_1e21_V_per_m2": -9.19, "asymmetry": 0.22, "isotope": "67Zn", "quadrupole_coupling_size_MHz": 27.1, "highest_NQR_line_MHz": 8.06}, "Zn2": {"Vzz_1e21_V_per_m2": 4.7, "asymmetry": 0.26, "isotope": "67Zn", "quadrupole_coupling_size_MHz": 13.9, "highest_NQR_line_MHz": 4.11}, "Zn3": {"Vzz_1e21_V_per_m2": -1.77, "asymmetry": 0.5, "isotope": "67Zn", "quadrupole_coupling_size_MHz": 5.22, "highest_NQR_line_MHz": 1.5}, "Ga": {"Vzz_1e21_V_per_m2": 4.08, "asymmetry": 0.43, "Vzz_axis": "along a", "isotope": "69Ga", "quadrupole_coupling_size_MHz": 16.9, "highest_NQR_line_MHz": 8.69}}}, "structure": {"cell": {"a": 6.731, "b": 6.288, "c": 8.535, "beta": 97.81}, "sites": [["Ba", "2e", 0.0971, 0.25, 0.4093], ["Ba", "2e", 0.7887, 0.25, 0.9713], ["Zn", "2e", 0.3504, 0.25, 0.0944], ["Zn", "2e", 0.6298, 0.25, 0.572], ["Zn", "4f", 0.4303, 0.5421, 0.6914], ["Ga", "2e", 0.227, 0.25, 0.8021]], "relaxed_in": "r²SCAN", "starting_structure": "a calculated one from the Alexandria database"}, "ground_state": {"method": "r²SCAN", "program": "dft", "energy_above_hull_meV_per_atom": 62, "magnetic_order": "none"}, "notes_on_the_results": {"notes": ["By Löwdin's projections, Ga's p orbital along the axis of Vzz holds 0.92 electrons, and the two across it 1.00 each on average. These counts move charge from anions to cations, so they compare only between sites with like neighbours, and to about 0.03 electron. In our tests an imbalance of under 0.2 electron followed the gradient poorly.", "At Ba1, Ba2, Zn1, Zn2 and Zn3, a coarser mesh of k-points may change the gradient by up to a quarter, or by 0.04 × 10²¹ V/m² where it is small.", "The remaining notes are on the crystal's structure and ground state.", "The crystal's relaxation moved far from the starting structure."]}, "run_times": {"this_property": ["r²SCAN single point with electric field gradients, 2 runs (14 atoms): 20 s (240 k-points) and 36 s (540 k-points) on 16 vCPUs (AMD EPYC).", "r²SCAN single point (14 atoms, 240 k-points): 19 s on 16 vCPUs (AMD EPYC).", "Together these used 20 vCPU-minutes."]}}